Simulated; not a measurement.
{"subject": "Diffusion of one Ir adatom at a close-packed step of Pd(100)", "series": ["Adatoms at a close-packed step of Pd(100), in which the adatom changes", "Ir adatoms at a close-packed step of metals' fcc (100) faces, in which the substrate's metal changes"], "substrate": "The cell has Pd₈₀ and one adatom, in 10.96 × 12.56 Å at 84°, and is 23.5 Å high. It was cut from the fcc crystal (a = 3.875 Å in PBEsol), with close-packed rows along x, and its lowest 40 atoms are held. The slab is the vicinal (9 1 1) face, whose straight steps have no kinks and lie only four or five rows apart. The clean slab was relaxed in each semilocal method, also from one random shake, which found nothing lower by over 0.02 eV. No other reconstruction was tried, whatever the real face does.", "method": {"PBEsol": "Plane-wave PAW in the DFT code, with a cutoff of 420 eV (the middle of a smooth one), 3 × 3 k-points centred on Γ, Gaussian smearing of 0.15 eV extrapolated to zero, and a dipole correction. Spin is collinear, with a free moment. Each site and saddle is converged to 0.03 eV/Å on DFT's own forces, and each saddle's DFT curvature along its path is negative or nearly zero, unless a doubt says otherwise. Forces had an SCF tolerance of 1e-6 eV an atom, which is looser than the default. Each energy had the default, and the program's search for lower electronic states. In a magnetic slab that search keeps the order of the slab's moments.", "r²SCAN+rVV10": "Converged in the same way at its own lattice constant (+0.4%), with a cutoff of 570 eV. Its points began at PBEsol's, and it had no search of its own for other sites or paths.", "RPBE": "Converged in the same way at its own lattice constant (+2.7%), with a cutoff of 420 eV. Its points began at PBEsol's, and it had no search of its own for other sites or paths.", "search": "The learned potential PET-MAD-S v1.6.0, corrected to this case's 24 PBEsol points, proposed the structures. From 20 unlike places it found 4 sites and traced 6 paths between sites, and 1 exchange with one surface atom, of which DFT followed the lowest if it came within about 0.6 eV of the hops. Every energy here is DFT's, but which sites a saddle joins, and the stability of each point in other directions, rest on that corrected potential.", "left_out": "The energies have no zero-point or thermal part, and no spin–orbit coupling. The cell is neutral, and the surface has no defects but those named."}, "known_errors": ["Against 5 measured barriers along steps, r²SCAN+rVV10's median error is 35% (0.27 eV), and against 10 measured Ehrlich–Schwoebel barriers it is 0.15 eV (120% of their mean size), with 0.68 eV the worst. PBEsol's are 39% and 136%, and RPBE's 30% and 98%. Always guessing the median measured value would err by 18% and 0.05 eV (44%), so both miss our marks. It was noticed afterwards that one measured descent probably counts from a trap at the step's brink. Counted so, r²SCAN+rVV10's median error falls to 0.10 eV (85%), which still misses. Real steps have kinks, at which descent can be easier. On flat faces, mostly of metals, r²SCAN+rVV10's barriers have a median error of 26% against 87 measurements, which misses our mark of 20%.", "Against 26 measured adsorption energies of metal atoms, nearly all on metals, r²SCAN+rVV10's median error is 26% (0.53 eV; always guessing the measured median gives 15%), and it binds too strongly in 21. That misses our mark of 10%.", "A harder search from other starts, begun on another potential, was made for 7 random cases of this sort (1 slower one had not ended, and may do worse). It changed none of 27 barriers by over 0.03 eV, and 1 more had a value in only one of the searches. Rearranged structures are only met by chance, and it met one over 0.1 eV below the usual search's lowest in none of those cases.", "In 4 random cases at steps, one more layer with a finer k-mesh and more vacuum changed barriers by a mean of 0.02 eV (4% of their mean size) and at most 0.05 eV, and adsorption energies by a mean of 0.01 eV (1% or less of their mean size) and at most 0.01 eV. It changed one case's Ehrlich–Schwoebel barriers by more, from +0.09 to -0.06 eV by a hop, and from -0.07 to -0.16 by exchange. Wider terraces weren't tried. "], "meanings": "An adsorption energy is from the clean slab and the free atom, and is negative where the atom binds. The terrace's hop runs along the step, between the first and second rows behind the edge's own. A barrier for descending counts from the lowest site at the brink, or from the terrace's if the brink has none. An Ehrlich–Schwoebel barrier is the descent's saddle less that of the terrace's hop. In an exchange the adatom takes the place of an atom of the edge, and pushes it out to the step's foot. Exchange on the terrace and along the foot isn't covered, though on some (100) faces it is the terrace's easier move.", "doubts": ["Some of these results are doubtful; see the notes after them."], "energies_eV": {"barrier for hopping on the terrace": {"PBEsol": 1.345, "r²SCAN+rVV10": 1.29, "RPBE": 1.178}, "barrier for hopping along the step's foot": {"PBEsol": 0.887, "r²SCAN+rVV10": 0.798, "RPBE": 0.716}, "barrier for descending by a hop": {"PBEsol": 1.631, "r²SCAN+rVV10": 1.491, "RPBE": 1.322}, "Ehrlich–Schwoebel barrier, by a hop": {"PBEsol": 0.323, "r²SCAN+rVV10": 0.3, "RPBE": 0.192}, "barrier for descending by exchange": {"PBEsol": 0.34, "r²SCAN+rVV10": 0.364, "RPBE": 0.279}, "Ehrlich–Schwoebel barrier, by exchange": {"PBEsol": -0.968, "r²SCAN+rVV10": -0.828, "RPBE": -0.851}, "energy at the step's foot, from the terrace": {"PBEsol": -0.558, "r²SCAN+rVV10": -0.473, "RPBE": -0.365}, "adsorption energy at the step's foot": {"PBEsol": -6.505, "r²SCAN+rVV10": -5.784, "RPBE": -4.824}}, "agreement_between_methods": ["The barrier for hopping along the step's foot spans 0.171 eV among these 3 methods, or 21% of their mean size.", "The adsorption energy at the step's foot spans 1.681 eV among these 3 methods, or 29% of their mean size.", "Of descent by a hop and descent by exchange, descent by exchange is lower in PBEsol, r²SCAN+rVV10 and RPBE.", "They agree on the sign of each energy that more than one of them gives."], "rates_per_second": {"about": "At 25, 100, 250 and 400 °C, for crossing one copy of that saddle from the site that its barrier counts from, by transition-state theory with no tunnelling or recrossing. Every method takes PBEsol's prefactors, which treat the adatom alone, on a held slab, as a quantum harmonic oscillator. The prefactors haven't been checked against measurements, and an error of 0.1 eV in a barrier changes a rate 49-fold at 25 °C and 5.6-fold at 400 °C.", "hopping on the terrace": {"prefactor": "2.6e12, 2.6e12, 2.6e12, 2.6e12 (from vibrations of 3.3, 3.3 and 3.8 THz at the site, and 3.8 and 4.2 THz across the saddle)", "PBEsol": "4.7e-11, 1.7e-6, 2.8e-1, 2.2e2", "r²SCAN+rVV10": "4.0e-10, 9.7e-6, 9.5e-1, 5.6e2", "RPBE": "3.1e-8, 3.1e-4, 1.1e1, 3.9e3", "fastest_over_slowest": "6.7e2, 1.8e2, 41, 18"}, "hopping along the step's foot": {"prefactor": "3.5e12, 3.5e12, 3.5e12, 3.5e12 (from vibrations of 3.3, 3.5 and 3.8 THz at the site, and 3.1 and 4.2 THz across the saddle)", "PBEsol": "3.6e-3, 3.7e0, 9.9e3, 7.9e5", "r²SCAN+rVV10": "1.1e-1, 5.8e1, 7.1e4, 3.7e6", "RPBE": "2.8e0, 7.5e2, 4.4e5, 1.5e7", "fastest_over_slowest": "7.8e2, 2.0e2, 44, 19"}, "descending by a hop": {"prefactor": "2.7e12, 2.7e12, 2.7e12, 2.7e12 (from vibrations of 3.2, 3.3 and 3.9 THz at the site, and 3.5 and 4.3 THz across the saddle)", "PBEsol": "7.3e-16, 2.5e-10, 5.3e-4, 1.7e0", "r²SCAN+rVV10": "1.7e-13, 2.0e-8, 1.2e-2, 1.9e1", "RPBE": "1.2e-10, 3.8e-6, 5.0e-1, 3.4e2", "fastest_over_slowest": "1.7e5, 1.5e4, 9.5e2, 2.1e2"}, "descending by exchange": {"prefactor": "2.6e12, 2.6e12, 2.6e12, 2.6e12 (assumed to be that for hopping on the terrace, so these rates may be tenfold off or more)", "PBEsol": "4.6e6, 6.5e7, 1.4e9, 7.3e9", "r²SCAN+rVV10": "1.8e6, 3.1e7, 7.9e8, 4.8e9", "RPBE": "4.9e7, 4.4e8, 5.2e9, 2.1e10", "fastest_over_slowest": "27, 14, 6.6, 4.3"}}, "sites_and_saddles_in_PBEsol": {"terrace site": {"nearest_neighbours_A": "2 Pd at 2.48, 2 Pd at 2.49", "distance_beyond_the_edge's_row_A": -4.04, "height_over_the_edge's_row_A": 1.57, "most_displaced_atom_of_the_slab": "Pd, by 0.12 Å", "adatom's_Bader_charge_e": -0.02, "adatom's_Hirshfeld_moment_muB": 1.21, "cell's_moment_muB": 4.78, "change_in_the_work_function_eV": -0.1, "atoms_around_the_adatom_A": "Ir 0.00 0.00 0.00; Pd 1.44 -1.19 -1.63; Pd -1.45 -1.19 -1.63; Pd 1.43 1.63 -1.22; Pd -1.44 1.63 -1.22; Pd 0.00 0.51 -3.32"}, "saddle on the terrace": {"energy_over_the_terrace_site_eV": 1.345, "nearest_neighbours_A": "1 Pd at 2.35, 1 Pd at 2.36", "distance_beyond_the_edge's_row_A": -4.02, "height_over_the_edge's_row_A": 1.71, "most_displaced_atom_of_the_slab": "Pd, by 0.30 Å", "adatom's_Bader_charge_e": -0.03, "adatom's_Hirshfeld_moment_muB": 1.38, "cell's_moment_muB": 4.16, "change_in_the_work_function_eV": -0.13, "adatom's_rough_share_of_the_motion_along_the_path": 0.91, "atoms_around_the_adatom_A": "Ir 0.00 0.00 0.00; Pd 0.01 -1.36 -1.92; Pd 0.00 1.88 -1.42; Pd 2.71 1.57 -1.36; Pd -2.71 -1.11 -1.75; Pd -2.72 1.59 -1.36; Pd 2.72 -1.13 -1.76; Pd -1.35 0.52 -3.45; Pd 1.35 0.52 -3.45"}, "site at the brink": {"energy_over_the_terrace_site_eV": 0.037, "nearest_neighbours_A": "4 Pd at 2.49", "distance_beyond_the_edge's_row_A": -1.33, "height_over_the_edge's_row_A": 1.54, "most_displaced_atom_of_the_slab": "Pd, by 0.11 Å", "adatom's_Bader_charge_e": -0.04, "adatom's_Hirshfeld_moment_muB": 0.96, "cell's_moment_muB": 3.56, "change_in_the_work_function_eV": -0.09, "atoms_around_the_adatom_A": "Ir 0.00 0.00 0.00; Pd -1.44 -1.18 -1.64; Pd 1.44 -1.19 -1.64; Pd 1.42 1.60 -1.28; Pd -1.42 1.60 -1.28; Pd 0.00 0.54 -3.34"}, "saddle of the descent by a hop": {"energy_over_the_terrace_site_eV": 1.668, "nearest_neighbours_A": "2 Pd at 2.37", "distance_beyond_the_edge's_row_A": 0.68, "height_over_the_edge's_row_A": 1.68, "most_displaced_atom_of_the_slab": "Pd, by 0.19 Å", "adatom's_Bader_charge_e": -0.03, "adatom's_Hirshfeld_moment_muB": 1.73, "cell's_moment_muB": 5.49, "change_in_the_work_function_eV": -0.12, "adatom's_rough_share_of_the_motion_along_the_path": 0.96, "atoms_around_the_adatom_A": "Ir 0.00 0.00 0.00; Pd -1.56 -0.41 -1.73; Pd 1.56 -0.41 -1.73; Pd 0.00 1.34 -3.18; Pd 1.38 -3.08 -2.11; Pd -1.38 -3.08 -2.11; Pd 0.00 -1.39 -3.76"}, "saddle of the descent by exchange": {"energy_over_the_terrace_site_eV": 0.377, "nearest_neighbours_A": "1 Pd at 2.38, 1 Pd at 2.39, 1 Pd at 2.44, 1 Pd at 2.54, 1 Pd at 2.67", "distance_beyond_the_edge's_row_A": -1.1, "height_over_the_edge's_row_A": 0.94, "most_displaced_atom_of_the_slab": "Pd, by 0.84 Å", "adatom's_Bader_charge_e": 0.0, "adatom's_Hirshfeld_moment_muB": 1.2, "cell's_moment_muB": 5.42, "change_in_the_work_function_eV": 0.03, "adatom's_rough_share_of_the_motion_along_the_path": 0.39, "atoms_around_the_adatom_A": "Ir 0.00 0.00 0.00; Pd -1.29 1.96 -0.40; Pd -1.20 -1.78 -1.05; Pd 1.93 1.33 -0.68; Pd 1.78 -1.49 -1.02; Pd 0.32 0.22 -2.64; Pd -2.33 0.24 -2.68; Pd 0.35 2.95 -2.23; Pd 0.32 -2.50 -3.17; Pd -3.80 1.29 -0.74; Pd 3.09 0.23 -2.81"}, "site at the step's foot": {"energy_over_the_terrace_site_eV": -0.558, "nearest_neighbours_A": "2 Pd at 2.49, 2 Pd at 2.54, 1 Pd at 2.58", "distance_beyond_the_edge's_row_A": 2.71, "height_over_the_edge's_row_A": -0.27, "most_displaced_atom_of_the_slab": "Pd, by 0.15 Å", "adatom's_Bader_charge_e": -0.01, "adatom's_Hirshfeld_moment_muB": 0.66, "cell's_moment_muB": 2.31, "change_in_the_work_function_eV": -0.01, "atoms_around_the_adatom_A": "Ir 0.00 0.00 0.00; Pd 1.47 -0.98 -1.75; Pd -1.48 -0.99 -1.75; Pd 1.40 1.74 -1.20; Pd -1.40 1.74 -1.20; Pd 0.00 -2.58 -0.11; Pd 0.00 0.65 -3.39; Pd 2.75 -2.73 -0.12; Pd -2.76 -2.73 -0.12"}, "saddle along the step's foot": {"energy_over_the_terrace_site_eV": 0.329, "nearest_neighbours_A": "1 Pd at 2.40, 1 Pd at 2.55, 2 Pd at 2.58", "distance_beyond_the_edge's_row_A": 2.32, "height_over_the_edge's_row_A": 0.12, "most_displaced_atom_of_the_slab": "Pd, by 0.35 Å", "adatom's_Bader_charge_e": -0.02, "adatom's_Hirshfeld_moment_muB": 1.1, "cell's_moment_muB": 4.7, "change_in_the_work_function_eV": -0.01, "adatom's_rough_share_of_the_motion_along_the_path": 0.74, "atoms_around_the_adatom_A": "Ir 0.00 0.00 0.00; Pd -0.01 -0.63 -2.31; Pd -0.01 2.09 -1.47; Pd 1.36 -2.15 -0.42; Pd -1.37 -2.15 -0.42; Pd 2.74 -0.46 -1.97; Pd -2.75 -0.47 -1.97; Pd 2.73 2.19 -1.59; Pd -2.74 2.18 -1.60; Pd 1.38 1.11 -3.74; Pd -1.39 1.11 -3.74; Pd -0.01 -3.30 -2.52"}}, "clean_surface": {"work_function_eV": {"PBEsol": 5.15, "r²SCAN+rVV10": 5.07, "RPBE": 4.82}, "largest_Hirshfeld_moment_of_an_atom_muB": {"PBEsol": 0.0, "r²SCAN+rVV10": 0.48, "RPBE": 0.33}}, "free_atom": {"moment_muB": {"PBEsol": 3.0, "r²SCAN+rVV10": 3.0, "RPBE": 3.0}}, "notes_on_the_results": {"doubts": ["The methods give the adatom unlike spins at its lowest site, with 0.7 μB in PBEsol, 1.9 μB in r²SCAN+rVV10 and 1.6 μB in RPBE.", "The clean slab is magnetic in r²SCAN+rVV10 (up to 0.48 μB on an atom) and RPBE (up to 0.33 μB on an atom), but not in PBEsol. That magnetism may be an error of the functional, which its values then carry."]}, "run_times": ["r²SCAN+rVV10 relaxation of a bulk metal in the DFT code (1 atoms): 9 s on 8 vCPUs (AMD EPYC).", "r²SCAN+rVV10 relaxation of a clean slab (80 atoms): 90 s on one H100.", "PBEsol relaxation of a bulk metal in the DFT code (1 atoms): 7 s on 8 vCPUs (AMD EPYC).", "PBEsol relaxation of a clean slab, 2 runs (80 atoms): 15 to 28 s each on one H100.", "search for sites and paths on the learned potential PET-MAD-S v1.6.0 (81 atoms): 421 s on 8 vCPUs (AMD EPYC).", "PBEsol single points that steer the search in the DFT code, 4 runs (81 atoms): 19 to 21 s each on one H100.", "search for sites and paths on the learned potential PET-MAD-S v1.6.0, corrected to the DFT points so far, 2 runs (81 atoms): 384 to 609 s each on 8 vCPUs (AMD EPYC, Intel Xeon).", "PBEsol points that settle a minimum, and its search for lower states, in the DFT code, 3 runs (81 atoms): 39 to 56 s each on one H100.", "PBEsol points that settle a saddle, and its search for lower states, in the DFT code, 4 runs (81 atoms): 44 to 58 s each on one H100.", "PBEsol single point of a clean slab, with the search for lower states, in the DFT code (80 atoms): 31 s on one H100.", "PBEsol states of a free atom in the DFT code (1 atoms): 30 s on 8 vCPUs (AMD EPYC).", "PBEsol single points for the adatom's vibrations in the DFT code, 6 runs (81 atoms): 33 to 44 s each on one H100.", "r²SCAN+rVV10 single point of a clean slab, with the search for lower states, in the DFT code (80 atoms): 45 s on one H100.", "r²SCAN+rVV10 states of a free atom in the DFT code (1 atoms): 242 s on 8 vCPUs (AMD EPYC).", "r²SCAN+rVV10 points that settle a minimum, and its search for lower states, in the DFT code, 3 runs (81 atoms): 61 to 80 s each on one H100.", "r²SCAN+rVV10 points that settle a saddle, and its search for lower states, in the DFT code, 4 runs (81 atoms): 81 to 114 s each on one H100.", "RPBE relaxation of a bulk metal in the DFT code (1 atoms): 12 s on 8 vCPUs (AMD EPYC).", "RPBE relaxation of a clean slab, 2 runs (80 atoms): 16 to 27 s each on one H100.", "RPBE single point of a clean slab, with the search for lower states, in the DFT code (80 atoms): 23 s on one H100.", "RPBE states of a free atom in the DFT code (1 atoms): 49 s on 8 vCPUs (AMD EPYC).", "RPBE points that settle a minimum, and its search for lower states, in the DFT code, 3 runs (81 atoms): 37 to 49 s each on one H100.", "RPBE points that settle a saddle, and its search for lower states, in the DFT code, 4 runs (81 atoms): 51 to 67 s each on one H100."]}